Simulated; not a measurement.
{"formula": "Sr2Fe2OSe2F2", "space_group": "I4/mmm", "property": "effective masses", "method": {"name": "r²SCAN without spin–orbit coupling or phonons, as the bare bands' conductivity masses, averaged over each edge's carriers at 300 K", "program": "The DFT code and BoltzTraP2 26.3.1", "known_error": "We have no test on magnets or on bands as narrow as its electrons' and holes', whose masses depend strongly on the functional, and whose real carriers often hop as small polarons."}, "notes": ["A carrier's mass is the harmonic mean over directions.", "The distance to the next band is the least at one k-point, among the states within 0.1 eV of the edge.", "The moments are held in their order, which a real crystal may have lost at 300 K. Another order, even of nearly the same energy, can halve or double a heavy mass.", "Values are capped at 50 mₑ. A heavier mass is only rough, and the interpolation's noise can make it far too light.", "The magnetic cell is 4 times as large as the crystal's primitive cell. That folds the bands, so the next band can be the same one, brought from another wavevector.", "The remaining notes are on the crystal's structure and ground state.", "r²SCAN can choose the wrong magnetic order, or give one to a crystal that really has none.", "r²SCAN puts the magnetic metals Cr, Fe and Co too low in energy beside many of their compounds, so this crystal's energy above the hull may be too high."], "caution": "Some of these results are doubtful; see the notes after them.", "values": {"electron_mass_mₑ": 21, "electron_masses_by_direction_mₑ": {"in the ab plane": 14, "along c": "over 50"}, "electron_density_of_states_mass_mₑ": 8.9, "effective_density_of_conduction_states_at_300_K_per_cm3": 6.7e+20, "distance_to_the_next_conduction_band_of_its_spin_eV": 0.5, "hole_mass_mₑ": 5.7, "hole_masses_by_direction_mₑ": {"in the ab plane": 3.8, "along c": "over 50"}, "hole_density_of_states_mass_mₑ": 6.6, "effective_density_of_valence_states_at_300_K_per_cm3": 4.3e+20, "distance_to_the_next_valence_band_of_its_spin_eV": 0.19}, "structure": {"cell": {"a": 4.069, "c": 18.755}, "sites": [["Sr", "4e", 0, 0, 0.1746], ["Fe", "4c", 0, 0.5, 0], ["O", "2a", 0, 0, 0], ["Se", "4e", 0, 0, 0.4042], ["F", "4d", 0, 0.5, 0.25]], "relaxed_in": "r²SCAN", "starting_structure": "a calculated one from the Materials Project"}, "ground_state": {"method": "r²SCAN", "program": "dft", "energy_above_hull_meV_per_atom": 26, "magnetic_order": "antiferromagnetic"}, "notes_on_the_results": {"notes": ["Electrons: 14.4 mₑ in the ab plane and 320 along c, with a harmonic mean of 21.2. Their density-of-states mass, with all bands and valleys, is 8.95 mₑ. At the edge's own wavevector, the next band of its spin lies 0.57 eV higher. Among the states within 0.1 eV of the edge, that vertical distance falls to about 0.50 eV.", "Holes: 3.77 mₑ in the ab plane and 20000 along c, with a harmonic mean of 5.65. Their density-of-states mass, with all bands and valleys, is 6.65 mₑ. At the edge's own wavevector, the next band of its spin lies 0.24 eV lower. Among the states within 0.1 eV of the edge, that vertical distance falls to about 0.19 eV.", "HSE06 puts a band edge in another valley, so the masses may differ from these.", "The gap of these bands, 0.64 eV, is well under HSE06's, 3.02, but HSE06 can overstate the gaps of such compounds, so either may be the nearer.", "The remaining notes are on the crystal's structure and ground state.", "Without a U, the gap in r²SCAN of a compound with moments on an open d shell can be several times too narrow."]}, "run_times": {"this_property": ["r²SCAN single point with band energies, 5 runs (36 atoms, 98 k-points, spin-polarised): from 40 s (bands at 1 k-point) to 3.5 min (bands at 320 k-points) on 16 vCPUs (AMD EPYC), summing to 12 min.", "BoltzTraP2, band interpolation and Boltzmann transport (36 atoms, 10 bands, 227 irreducible k-points): 4 s on 4 vCPUs (AMD EPYC).", "Together these used 3.1 vCPU-hours."]}}